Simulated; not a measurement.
{"formula": "Zn2MoO4(TeO3)", "space_group": "P2_1", "property": "point defect", "of": {"defect": "Te vacancy"}, "method": {"name": "HSE06 supercell at one k-point, with the atoms held where r²SCAN left them after a search in PBEsol, and corrected for its size", "program": "VASP 6.6.1, with our DFT code for the band gap and the permittivities, and pydefect 0.10.1 for the correction", "known_error": "This sort of defect wasn't checked systematically, but donors' levels deeper than 0.1 eV were 0.3 eV from measured ones on average, and anion vacancies' 0.5 eV; it binds localised holes less deeply than our study in r²SCAN, by up to 2 eV in the widest gaps."}, "notes": ["Charges from +2 to −4 were calculated, in a supercell of 66 atoms whose images lie 9.6 Å apart. There, at one mean-value k-point, away from Γ, VASP relaxed 50 defect structures with PBEsol, and then, with r²SCAN, the best at each charge that the defect held. A relaxation stops, often at its first step in the second functional, once it is predicted to gain under 4 meV more in the first or 8 meV in the second, and that gain is counted. One that runs out of steps may have up to 50 meV left. The size correction (after Kumagai and Oba) uses a static permittivity of 9.0 to 11.9 by axis.", "VASP then ran HSE06 on seven of the defect's structures and on the perfect cell, with the atoms held. Those are the states that were stable in r²SCAN or might become so, and the hybrid hasn't tested any other charge. The valence-band top is the perfect cell's highest level, moved by r²SCAN's step from its k-point to the true top, and the gap of 4.8 eV is HSE06's by our DFT code. These values leave out spin–orbit coupling, which hardly changes the ground state's gap.", "At a charge of −2 or above, the vacancy's holes can bond the anions around it in many ways. So further starting structures brought those anions together, or moved one towards the empty site. The most promising new structures, if any, were also relaxed in r²SCAN, and count where it finds them clearly lower. A still lower one isn't ruled out.", "Only the nearest neighbours are listed, so longer bonds may be left out.", "In such a compound of Mo, HSE06's gap may be too wide as well as too narrow, and the levels' depths err with it.", "The remaining notes are on the crystal's structure and ground state.", "In a wide-gap oxide of Ti, V, Nb, Ta, Mo or W, the gap in r²SCAN is typically 0 to 15% below the measured edge of absorption, by our tests."], "caution": "Some of these results are doubtful; see the notes after them.", "values": {"host_band_gap_eV": 4.8, "stable_charges": [1, 0, -2, -4], "further_charges_may_be_stable": true, "transition_levels": [{"charges": "+1/0", "above_valence_band_eV": 1.78, "below_conduction_band_eV": 3.02}, {"charges": "0/-2", "above_valence_band_eV": 2.88, "below_conduction_band_eV": 1.92}, {"charges": "-2/-4", "above_valence_band_eV": 3.59, "below_conduction_band_eV": 1.21}]}, "structure": {"cell": {"a": 5.163, "b": 8.43, "c": 7.267, "beta": 99.53}, "sites": [["Zn", "2a", 0.0233, 0, 0.2616], ["Zn", "2a", 0.4476, 0.176, 0.9859], ["Mo", "2a", 0.4227, 0.67, 0.4832], ["Te", "2a", 0.0141, 0.8886, 0.8574], ["O", "2a", 0.1882, 0.346, 0.954], ["O", "2a", 0.2057, 0.6972, 0.8689], ["O", "2a", 0.2212, 0.5204, 0.5522], ["O", "2a", 0.2454, 0.8484, 0.4473], ["O", "2a", 0.2522, 0.9891, 0.0487], ["O", "2a", 0.2872, 0.1935, 0.3453], ["O", "2a", 0.4966, 0.1096, 0.7337]], "relaxed_in": "r²SCAN", "starting_structure": "a measured one from the Crystallography Open Database"}, "ground_state": {"method": "r²SCAN", "program": "our DFT code", "energy_above_hull_meV_per_atom": 0, "magnetic_order": "none"}, "notes_on_the_results": {"notes": ["As the Fermi level rises through the gap, the defect's charge goes from +1 to 0, then −2, then −4. (+1/0) lies 1.78 eV above the valence-band top and 3.02 eV below the conduction-band bottom. (0/−2) lies 2.88 eV above the valence-band top and 1.92 eV below the conduction-band bottom. It takes more than one electron at once, but there the charge −1 lies 0.04 eV higher, so near that a negative U isn't shown. (−2/−4) lies 3.59 eV above the valence-band top and 1.21 eV below the conduction-band bottom. It takes more than one electron at once (negative U), and there the charge −3 lies 0.40 eV higher.", "Counting from the valence-band top, the study from r²SCAN's energies, in the same gap, has (+2/+1) at 0.35 eV; (+1/0) at 1.69 eV; (0/−2) at 2.64 eV; (−2/−3) at 3.36 eV; (−3/−4) at 3.38 eV. That study's energy at a charge of −3 isn't plain r²SCAN's, whose self-interaction tends to spread a carrier. The trapped hole's energy is taken from its orbital, as calculated in the same structure without that carrier.", "At a charge of −4, one Zn atom nearby moves 1.1 Å towards the site, and then has 4 O at 1.87 to 2.14 Å, while one other Zn atom moves 1.1 Å towards the site. At a charge of −2, one O atom nearby moves 1.5 Å, and then has 1 O at 1.47 Å, while one other O atom moves 0.9 Å. At a charge of 0, one O atom nearby moves 1.8 Å, into the empty site, and then has 2 O at 1.42 to 1.48 Å. At a charge of +1, with one unpaired electron and 79% of the atoms' spin on two O, one O atom nearby moves 1.5 Å towards the site, and then has 2 O at 1.36 Å, while one other O atom moves 1.2 Å.", "At a charge of +2, HSE06 leaves a force of 2.5 eV/Å, net of any in the perfect cell, on an atom of a localised state that misses being stable by 0.14 eV, so that state might gain up to some tenths of an eV by relaxing. With self-interaction taken out, the study in r²SCAN traps a hole 3.38 eV from the valence-band top, at a charge of −3. Methods can differ by half an eV or more on such a carrier, even on one structure."]}, "run_times": {"this_property": ["Our DFT code, r²SCAN single point (22 atoms, 36 k-points): 15 s on 4 vCPUs (AMD EPYC).", "Our DFT code, HSE06 single point with band energies (22 atoms, 20 k-points, bands at 1 k-point): 78 s on 16 vCPUs (AMD EPYC).", "Our DFT code, r²SCAN single point with band energies (22 atoms, 72 k-points, bands at 4 k-points): 12 s on 16 vCPUs (AMD EPYC).", "Our DFT code, r²SCAN DFPT Γ-point phonons, permittivity and Born charges with their ground state (22 atoms, 36 k-points, further k-points of its own for the field's response): 92 s on 16 vCPUs (AMD EPYC).", "pydefect, finite-size charge corrections, 59 runs: 2 to 5 s each on 4 vCPUs, summing to 2.2 min.", "Its runs, timed or not, include those on the perfect crystal, and the semilocal search for the defect's structures."]}}